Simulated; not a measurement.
{"formula": "NiInTiS3", "space_group": "P2_1/m", "property": "band gap", "method": {"name": "HSE06, without phonons or spin–orbit coupling", "program": "dft", "known_error": "In our tests on 44 magnetic insulators of 3d metals, HSE06 missed the measured gap, mostly an edge of absorption, by 0.7 eV on average, and was usually too wide."}, "notes": ["Whether the gap is direct is judged in the zone of the magnetic cell, which is twice as large as the crystal's primitive cell and folds its bands.", "HSE06 can open a false gap in a magnetic chalcogenide, pnictide or intermetallic compound of V, Cr, Fe, Co or Ni that is really a metal, or make a real gap far too wide: in one of our tests three times the measured one.", "HSE06 with spin–orbit coupling isn't set up here for magnets.", "Spin–orbit coupling, which is left out, may change this gap.", "The remaining notes are on the crystal's structure and ground state.", "Without a U, r²SCAN can turn an insulating sulfide or selenide with moments into a metal, as r²SCAN did GaV₄S₈ in our tests, though most such metals had no gap in HSE06 either."], "caution": "The crystal's structure or ground state is in some doubt; see the notes after the results.", "values": {"band_gap_eV": 0.16, "gap_type": "direct", "least_direct_gap_eV": 0.16, "band_gap_with_spin_orbit_eV": null, "sizes_of_the_largest_moments_within_atomic_spheres_μB": {"Ni": 0.96}}, "structure": {"cell": {"a": 8.193, "b": 3.529, "c": 8.726, "beta": 112.16}, "sites": [["Ni", "2e", 0.0866, 0.25, 0.099], ["In", "2e", 0.2374, 0.25, 0.7374], ["Ti", "2e", 0.6947, 0.25, 0.6665], ["S", "2e", 0.1162, 0.25, 0.3644], ["S", "2e", 0.5313, 0.25, 0.3555], ["S", "2e", 0.7865, 0.25, 0.9608]], "relaxed_in": "r²SCAN", "starting_structure": "a calculated one from the Alexandria database"}, "ground_state": {"method": "r²SCAN", "program": "dft", "energy_above_hull_meV_per_atom": 85, "band_gap_eV": 0.0, "magnetic_order": "antiferromagnetic", "kind_of_order_is_decided_in_this_method": false}, "notes_on_the_results": {"notes": ["The remaining notes are on the crystal's structure and ground state.", "The magnetic order is undecided, since the lowest states are too close to rank with confidence. DFT often gives a metal weak moments that the real one lacks, so this one's may not be real."]}, "run_times": {"this_property": ["HSE06 single point with band energies, 4 runs (24 atoms, 32 k-points, spin-polarised): from 98 s to 1.9 min (both of those: bands at 11 k-points) on 32 vCPUs (AMD EPYC), summing to 7.1 min.", "PBEsol+U single point, 2 runs (24 atoms, 8 k-points, spin-polarised): 17 to 18 s each on 4 vCPUs (AMD EPYC).", "PBEsol+U search for the lowest filling of the orbitals (24 atoms, 8 k-points, spin-polarised, light settings): 50 s on 4 vCPUs (AMD EPYC).", "Together these used 3.9 vCPU-hours."]}}